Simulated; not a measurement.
{"material": "amorphous Ge₃₇As₁₇Se₄₆", "family": "chalcogenide glasses", "design": {"Ge": 37, "As": 17, "Sb": 0, "Si": 0, "Ga": 0, "chalcogens": {"Se": 100}}, "nominal_atomic_percent": {"Ge": 37, "As": 17, "Se": 46.0}, "method": "A learned potential (a NEP fitted to r²SCAN-D3) cooled 16 melts of about 400 atoms from 1400 K at 0.5 K/ps in LAMMPS. The melts were cooled under 0.1 GPa, which was then released. The densities and neighbours are the potential's, at 300 K, over the 16 that stayed amorphous. The mean coordination counts an atom's neighbours, which lie within 1.18 times the sum of the covalent radii. The neighbours are counted in the same way. The rest are means over small cells, which the potential quenched faster. r²SCAN-D3 in the DFT code relaxed the atoms without spin, in a cell whose volume the potential had set, and HSE06 was run on the result. A gap lies between a cell's highest filled and lowest empty levels at Γ. The gap without tail states leaves about four orbitals per hundred atoms out of each band. The formation energy is from the elements' crystals, with no correction. The quench is many orders of magnitude faster than any real melt's, and the glass has no hydrogen or pores, so a deposited film may be denser or lighter. This composition may crystallise or unmix when it is really melted. In tests r²SCAN-D3 lowered the potential's resting cells by 20 to 75 meV/atom, so the potential's structures are approximate.", "check_against_measurements": {"summary": "This method's density was compared with 44 bulk chalcogenide glasses. It was 5% low on average and 12% low at worst, and a change between any two was off by 4.4% (root mean square). Between like glasses of one series it did no better than keeping the volume of an atom constant. The error follows the composition, for a reason that is unchecked. Ge–As–Se glasses with at most 25% Ge and at least 60% Se were 6 to 10% too light and GeS₂ 12%, while selenides with 33 to 40% Ge were within 2%, glasses with Ga within about 3%, and tellurides 0 to 5% too light. The number density is the same quantity over the known mean mass, so it has the same errors. No deposited film was compared, and nor was any gap, formation energy or coordination number.", "properties": {"density": {"bar": "met", "least_change_taken_as_resolved": "13%"}, "number density": {"bar": "met", "least_change_taken_as_resolved": "13%"}}}, "density_g_per_cm3": {"mean": 4.536, "standard_error": 0.01}, "atoms_per_nm3": {"mean": 35.972, "standard_error": 0.077}, "mean_coordination": {"mean": 2.927, "standard_error": 0.005}, "formation_energy_ev_per_atom": {"mean": -0.087, "standard_error": 0.005}, "r2scan_gap_ev": {"mean": 0.636, "standard_error": 0.075}, "r2scan_gap_without_tail_states_ev": {"mean": 1.41, "standard_error": 0.036}, "hse06_gap_ev": {"mean": 0.929, "standard_error": 0.108}, "hse06_gap_without_tail_states_ev": {"mean": 1.819, "standard_error": 0.038}, "each_glass_density_g_per_cm3": [4.565, 4.57, 4.513, 4.501, 4.624, 4.562, 4.486, 4.48, 4.515, 4.549, 4.547, 4.575, 4.543, 4.522, 4.492, 4.528], "neighbours": {"As": {"As": {"number": 1.134, "distance_angstrom": 2.502}, "Ge": {"number": 1.485, "distance_angstrom": 2.503}, "Se": {"number": 0.478, "distance_angstrom": 2.435}}, "Ge": {"As": {"number": 0.682, "distance_angstrom": 2.503}, "Ge": {"number": 0.535, "distance_angstrom": 2.548}, "Se": {"number": 2.526, "distance_angstrom": 2.453}}, "Se": {"As": {"number": 0.177, "distance_angstrom": 2.435}, "Ge": {"number": 2.032, "distance_angstrom": 2.453}}}, "small_cells": {"asked": 6, "relaxed": 6, "with_hse06": 6, "whose_relaxation_ended_early": 0, "with_crystalline_order": 0}, "run_times": ["a learned potential's quench at 0.5 K/ps in LAMMPS, 4 melts to a run, 4 runs (400 atoms): 6,280 to 6,786 s each on 4 vCPUs (AMD EPYC).", "a learned potential's quench of 6 small cells in LAMMPS (81 atoms): 283 s on 4 vCPUs (AMD EPYC).", "r²SCAN-D3 relaxation, 6 runs (81 to 83 atoms): 111 to 457 s each on 16 vCPUs (AMD EPYC, Intel Xeon).", "r²SCAN-D3 single point, 6 runs (81 to 83 atoms): 11 to 26 s each on 16 vCPUs (AMD EPYC, Intel Xeon).", "HSE06 single point, 6 runs (81 to 83 atoms): 32 to 106 s each on 16 vCPUs (AMD EPYC, Intel Xeon)."]}